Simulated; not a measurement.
{"material": "amorphous Y₂O₃", "defect": "Ta in place of Y", "method": "These results are calculated by density functional theory, in the hybrid HSE06 unless a key names another functional. The film is modelled by 6 periodic cells, with no surface, which were chosen from 12 for a low energy and a wide gap. First the learned potential PET-MAD-S 1.6 quenched them from the melt at about 600 K/ps, with springs to keep hot anions from pairing. r²SCAN then aged each by keeping whichever of over 100 local disturbances lowered it, and r²SCAN+rVV10 relaxed it to zero stress. Plain r²SCAN then relaxed its atoms once more. Each site is a random Y atom of a cell. The film only relaxes about the defect, and isn't melted or annealed with it, so an impurity that was there during growth may be bonded otherwise. Our plane-wave PAW DFT code relaxed each charge at fixed volume and spin, first in r²SCAN (500 eV) from distorted starts and from the neighbouring charges' structures, and then in HSE06 (450 eV) from the best of those, at the k-point (¼, ¼, ¼), with Γ too for the band edges. Spin–orbit coupling and zero-point motion are left out. Charged cells have Kumagai and Oba's correction, and vertical levels that of Gake et al., both in our own code, with the film's dielectric constants from perturbation theory in r²SCAN, at Γ in one to three of its cells. A carrier that is trapped away from the defect gets a point charge of its own, even in a neutral cell. Where such a neutral has one pair and no spin, the defect's point charge is shifted by the dipole of the ions' moves. With a distant carrier the correction is rough, and can be off by more than the error stated below.", "known_error": "In our tests, mostly on vacancies, H and main-group guests in oxides and nitrides, a site's thermodynamic level in HSE06 moved by 0.05 eV in VASP at the same structures (root mean square), by 0.2 in a cell four times as large, and by 0.2 with 60% more starts, which moved a mean of six sites by 0.1. Most hardly moved, and a few by 1 eV or more. Those starts moved HSE06's vertical levels by 0.4 eV, and formation energies in both HSE06 and r²SCAN by 0.2, apart from two sites in Si₃N₄. Where we compared them, HSE06's gaps of such cells lay from about 1.5 eV under measured ones (SiO₂ and AlN) to about 1 over (Nb₂O₅), so whether a level near an edge is in a real film's gap isn't settled.", "check_against_measurements": "In HSE06, eleven vertical levels in amorphous oxides were 0.9 eV from measured absorption, photoemission and detrapping energies (root mean square), which misses our bar of 0.6, though an absorption also has the attraction that these leave out. The error in a change was 1.2 eV, against 2.1 for predicting none. HSE06's thermodynamic levels in two silicate glasses failed against redox potentials in melts: under 80% of pairs were in order, and changes were worse than predicting none. A melt compensates each charge and these cells don't, and the errors follow the defect's charge, by about 1 eV for each unit.", "definitions": "A level is the Fermi level at which two relaxed charges are equal in energy, whatever barrier lies between them. A vertical level keeps the atoms of its first charge, and has no attraction between electron and hole. Each method's edges are its own highest filled and lowest empty levels of the same cell with nothing added. They can be tail states, and they and the film's own traps can lie on the miscoordinated atoms that a fast quench leaves. U is the level at which a charge gains an electron less that at which it loses one. It is given only at sites where every carrier is on or beside the defect, and the spin on the Ta changes in both steps with no bond between anions made or broken, so its mean needn't be the difference of the mean levels. A carrier counts as spread if under about half of it lies in a sphere of 15 atoms' volume. So small a cell can't hold a shallow, hydrogen-like state. A state with no unpaired electron is spin-restricted. Each method has its own state of each charge, which is the lowest that it found before any correction, except that one with a spread carrier has to be 0.7 eV lower to count, and one with a carrier trapped elsewhere 0.5 eV. Charges that weren't tried can be lower, as the film itself can trap further carriers. A bond is any contact within 0.45 Å of the covalent radii's sum that no third atom bridges at over 80°. But two cations, or two anions, that have two N or O neighbours in common count as bonded only if they share a filled orbital near the gap. Formation energies have the Fermi level at the method's own valence edge, and exchange atoms with bcc Ta and hcp Y. They leave out what the glass itself gained, where undoing the defect shows a gain. If the Ta held all the change, its formal valence would be the charge plus 3.", "charges_tried": ["+2", "+1", "0", "−1"], "sites": 5, "further_sites_left_out_as_their_cells_began_to_crystallise_in_the_search": ["site 3 of 6"], "levels": [{"charges": "+2/+1", "above_valence_edge_in_hse06_ev": {"mean": 4.28, "standard_deviation": 0.19, "sites": 5}, "below_conduction_edge_in_hse06_ev": {"mean": 0.9, "standard_deviation": 0.23, "sites": 5}, "above_valence_edge_by_site_in_hse06_ev": [4.3, 4.42, 3.98, 4.25, 4.43], "above_valence_edge_in_r2scan_ev": {"mean": 3.47, "standard_deviation": 0.15, "sites": 5}}, {"charges": "+1/0", "above_valence_edge_in_hse06_ev": {"mean": 4.12, "standard_deviation": 0.21, "sites": 5}, "below_conduction_edge_in_hse06_ev": {"mean": 1.06, "standard_deviation": 0.31, "sites": 5}, "above_valence_edge_by_site_in_hse06_ev": [3.99, 4.11, 3.87, 4.22, 4.41], "above_valence_edge_where_all_carriers_are_on_or_beside_the_defect_in_hse06_ev": {"mean": 4.05, "standard_deviation": 0.15, "sites": 4}, "above_valence_edge_in_r2scan_ev": {"mean": 3.4, "standard_deviation": 0.16, "sites": 5}, "notes_on_hse06": ["At 1 of the 5 sites a carrier lies mainly on the film's atoms beyond the defect's first neighbours at charge 0, in a trap that the film has anyway or that the defect made."]}, {"charges": "0/−1", "above_valence_edge_in_hse06_ev": {"mean": 4.68, "standard_deviation": 0.2, "sites": 5}, "below_conduction_edge_in_hse06_ev": {"mean": 0.5, "standard_deviation": 0.34, "sites": 5}, "above_valence_edge_by_site_in_hse06_ev": [4.43, 4.55, 4.79, 4.94, 4.7], "above_valence_edge_where_all_carriers_are_on_or_beside_the_defect_in_hse06_ev": {"mean": 4.68, "standard_deviation": 0.23, "sites": 4}, "above_valence_edge_in_r2scan_ev": {"mean": 3.87, "standard_deviation": 0.16, "sites": 5}, "notes_on_hse06": ["At 1 of the 5 sites a carrier lies mainly on the film's atoms beyond the defect's first neighbours at charge 0 and −1, in a trap that the film has anyway or that the defect made."]}, {"charges": "+2/0", "above_valence_edge_in_hse06_ev": {"mean": 4.2, "standard_deviation": 0.18, "sites": 5}, "below_conduction_edge_in_hse06_ev": {"mean": 0.98, "standard_deviation": 0.26, "sites": 5}, "above_valence_edge_by_site_in_hse06_ev": [4.14, 4.27, 3.92, 4.24, 4.42], "above_valence_edge_where_all_carriers_are_on_or_beside_the_defect_in_hse06_ev": {"mean": 4.14, "standard_deviation": 0.16, "sites": 4}, "above_valence_edge_in_r2scan_ev": {"mean": 3.44, "standard_deviation": 0.15, "sites": 5}, "notes_on_hse06": ["At 1 of the 5 sites a carrier lies mainly on the film's atoms beyond the defect's first neighbours at charge 0, in a trap that the film has anyway or that the defect made."]}], "vertical_levels": [{"from_charge": "+2", "to_charge": "+1", "above_valence_edge_in_hse06_ev": {"mean": 5.34, "standard_deviation": 0.15, "sites": 2}, "below_conduction_edge_in_hse06_ev": {"mean": -0.06, "standard_deviation": 0.03, "sites": 2}, "above_valence_edge_by_site_in_hse06_ev": [5.44, null, 5.24, null, null], "notes_on_hse06": ["At 2 of the 5 sites it lies within the conduction band.", "At 3 of the 5 sites there is no value, as a carrier lay away from the defect, the orbital nearest the gap wasn't the defect's, the changed state wasn't found on it, or a calculation failed. Any mean leaves such sites out."]}, {"from_charge": "+1", "to_charge": "+2", "above_valence_edge_in_hse06_ev": {"mean": 2.75, "standard_deviation": 0.34, "sites": 5}, "below_conduction_edge_in_hse06_ev": {"mean": 2.43, "standard_deviation": 0.36, "sites": 5}, "above_valence_edge_by_site_in_hse06_ev": [2.7, 2.94, 2.39, 2.48, 3.24]}, {"from_charge": "+1", "to_charge": "0", "above_valence_edge_in_hse06_ev": {"mean": 5.37, "sites": 1}, "below_conduction_edge_in_hse06_ev": {"mean": 0.04, "sites": 1}, "above_valence_edge_by_site_in_hse06_ev": [5.37, null, null, null, null], "notes_on_hse06": ["At 4 of the 5 sites there is no value, as a carrier lay away from the defect, the orbital nearest the gap wasn't the defect's, the changed state wasn't found on it, or a calculation failed. Any mean leaves such sites out."]}, {"from_charge": "0", "to_charge": "+1", "above_valence_edge_in_hse06_ev": {"mean": 2.69, "standard_deviation": 0.25, "sites": 4}, "below_conduction_edge_in_hse06_ev": {"mean": 2.5, "standard_deviation": 0.26, "sites": 4}, "above_valence_edge_by_site_in_hse06_ev": [2.89, 2.74, 2.32, 2.82, null], "notes_on_hse06": ["At 1 of the 5 sites there is no value, as a carrier lay away from the defect, the orbital nearest the gap wasn't the defect's, the changed state wasn't found on it, or a calculation failed. Any mean leaves such sites out."]}, {"from_charge": "0", "to_charge": "−1", "above_valence_edge_in_hse06_ev": {"mean": 5.48, "standard_deviation": 0.01, "sites": 2}, "below_conduction_edge_in_hse06_ev": {"mean": -0.17, "standard_deviation": 0.14, "sites": 2}, "above_valence_edge_by_site_in_hse06_ev": [5.47, 5.49, null, null, null], "notes_on_hse06": ["At 2 of the 5 sites it lies within the conduction band.", "At 3 of the 5 sites there is no value, as a carrier lay away from the defect, the orbital nearest the gap wasn't the defect's, the changed state wasn't found on it, or a calculation failed. Any mean leaves such sites out."]}, {"from_charge": "−1", "to_charge": "0", "above_valence_edge_in_hse06_ev": {"mean": 3.52, "standard_deviation": 0.17, "sites": 3}, "below_conduction_edge_in_hse06_ev": {"mean": 1.74, "standard_deviation": 0.29, "sites": 3}, "above_valence_edge_by_site_in_hse06_ev": [3.36, 3.51, 3.69, null, null], "notes_on_hse06": ["At 2 of the 5 sites there is no value, as a carrier lay away from the defect, the orbital nearest the gap wasn't the defect's, the changed state wasn't found on it, or a calculation failed. Any mean leaves such sites out."]}], "u_by_charge_in_hse06_ev": {"+1": {"mean": -0.19, "standard_deviation": 0.14, "sites": 4}, "0": {"mean": 0.63, "standard_deviation": 0.23, "sites": 4}}, "states_in_hse06": [{"charge": "+2", "sites_where_it_is_the_lowest_of_the_charges_tried_somewhere_in_the_gap": 5, "sites_by_unpaired_electrons": {"0": 5}, "bonds_of_the_added_Ta": {"O": {"mean_number": 5.6, "mean_length_angstrom": 2.0}}, "formation_energy_in_r2scan_ev": {"mean": -2.51, "standard_deviation": 0.42, "sites": 5}}, {"charge": "+1", "sites_by_where_its_carriers_lie": {"on or beside the defect": 5}, "sites_where_it_is_the_lowest_of_the_charges_tried_somewhere_in_the_gap": 0, "sites_by_unpaired_electrons": {"1": 5}, "sites_by_element_with_most_spin": {"Ta": 5}, "spin_on_the_added_Ta_where_the_state_has_unpaired_electrons": {"mean": 0.56, "standard_deviation": 0.1, "sites": 5}, "bonds_of_the_added_Ta": {"O": {"mean_number": 5.4, "mean_length_angstrom": 2.05}, "Y": {"mean_number": 0.2, "mean_length_angstrom": 3.47}}, "formation_energy_in_r2scan_ev": {"mean": 0.96, "standard_deviation": 0.38, "sites": 5}}, {"charge": "0", "sites_by_where_its_carriers_lie": {"on or beside the defect": 4, "some trapped elsewhere in the film": 1}, "sites_where_it_is_the_lowest_of_the_charges_tried_somewhere_in_the_gap": 5, "sites_by_unpaired_electrons": {"0": 4, "2": 1}, "sites_by_element_with_most_spin": {"Y": 1}, "the_guests_spin_and_bonds_are_of": "the 4 of these sites with no carrier elsewhere", "bonds_of_the_added_Ta": {"O": {"mean_number": 4.8, "mean_length_angstrom": 2.03}, "Y": {"mean_number": 0.5, "mean_length_angstrom": 3.57}}, "formation_energy_in_r2scan_ev": {"mean": 4.36, "standard_deviation": 0.35, "sites": 5}}, {"charge": "−1", "sites_by_where_its_carriers_lie": {"on or beside the defect": 4, "some trapped elsewhere in the film": 1}, "sites_where_it_is_the_lowest_of_the_charges_tried_somewhere_in_the_gap": 5, "sites_by_unpaired_electrons": {"1": 5}, "sites_by_element_with_most_spin": {"Ta": 4, "Y": 1}, "the_guests_spin_and_bonds_are_of": "the 4 of these sites with no carrier elsewhere", "spin_on_the_added_Ta_where_the_state_has_unpaired_electrons": {"mean": 0.48, "standard_deviation": 0.23, "sites": 4}, "bonds_of_the_added_Ta": {"O": {"mean_number": 4.5, "mean_length_angstrom": 2.07}, "Y": {"mean_number": 0.2, "mean_length_angstrom": 3.72}}, "formation_energy_in_r2scan_ev": {"mean": 8.24, "standard_deviation": 0.34, "sites": 5}}], "film": {"cells": 6, "atoms_in_a_cell": {"O": 63, "Y": 42}, "atoms_of_all_its_cells_by_number_of_bonds_in_r2scan": {"O": {"3": 35, "4": 296, "5": 45, "6": 2}, "Y": {"5": 39, "6": 160, "7": 53}}, "density_in_r2scan_rvv10_g_per_cm3": 5.09, "static_dielectric_constant_in_r2scan": 17.94, "electronic_dielectric_constant_in_r2scan": 3.91, "gap_in_hse06_ev": 5.2, "gap_in_r2scan_ev": 4.19, "cells_found_to_trap_one_hole_stably_with_nothing_added_in_hse06": "6 of 6", "level_of_that_hole_above_valence_edge_in_hse06_ev": {"mean": 0.88, "standard_deviation": 0.12, "sites": 6}, "cells_found_to_trap_one_electron_stably_with_nothing_added_in_hse06": "6 of 6", "level_of_that_electron_above_valence_edge_in_hse06_ev": {"mean": 4.74, "standard_deviation": 0.13, "sites": 6}}, "run_times": ["a batch of r²SCAN relaxations in our DFT code, 152 runs (105 atoms): 16 to 1,324 s each on 16 vCPUs (AMD EPYC, Intel Xeon).", "a batch of r²SCAN single points in our DFT code, 6 runs (105 atoms): 10 to 14 s each on 16 vCPUs (AMD EPYC).", "a batch of HSE06 relaxations in our DFT code, 45 runs (105 atoms): 81 to 3,165 s each on 16 vCPUs (AMD EPYC, Intel Xeon).", "a batch of HSE06 single points in our DFT code, 12 runs (105 atoms): 34 to 1,322 s each on 16 vCPUs (AMD EPYC).", "a further r²SCAN relaxation in our DFT code (105 atoms): 119 s on 16 vCPUs (Intel Xeon).", "a further r²SCAN relaxation in our DFT code: 67 s on 8 vCPUs (Intel Xeon).", "a further HSE06 relaxation in our DFT code: 247 s on 8 vCPUs (Intel Xeon)."]}